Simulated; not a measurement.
{"formula": "KSbF6", "space_group": "P4_2/mcm", "property": "lattice thermal conductivity", "of": {"temperature_K": 300}, "method": {"name": "harmonic phonons by finite displacements in r²SCAN", "program": "Our DFT code for the forces and phonopy 4.13 for the interpolation, with our own scripts for the force constants and sums", "known_error": "In our tests of r²SCAN, 11 of 136 crystals with a measured structure had an imaginary mode, and in 7 crystals whose lowest mode was at 20i to 73i cm⁻¹, VASP's lay within 9 cm⁻¹ of it."}, "notes": ["The values leave out spin–orbit coupling.", "The remaining notes are on the crystal's structure and ground state.", "The gap of a halide in r²SCAN is typically 25 to 35% too narrow, by our tests."], "caution": "Some of these results are doubtful; see the notes after them.", "structure": {"cell": {"a": 5.231, "c": 9.71}, "sites": [["K", "2b", 0, 0, 0.25], ["Sb", "2c", 0.5, 0.5, 0], ["F", "4i", 0.243, 0.243, 0], ["F", "8o", 0.3181, 0.3181, 0.3632]], "relaxed_in": "r²SCAN", "starting_structure": "a calculated one from the Materials Project"}, "values": {"conductivity_W_per_m_K": null}, "ground_state": {"method": "r²SCAN", "program": "our DFT code", "energy_above_hull_meV_per_atom": 0, "magnetic_order": "none"}, "notes_on_the_results": {"notes": ["No conductivity was calculated, since the Boltzmann equation needs every phonon to be real.", "There are imaginary modes at 3 of the 6 wavevectors that were calculated. The lowest calculated mode is 28i cm⁻¹ at Γ. It has 100% of its kinetic energy on F, and moves the atoms mostly perpendicular to c. F moves furthest. So the crystal would distort at 0 K, unless zero-point motion prevents it. Heat can make such a structure stable, which harmonic phonons can't show."]}, "run_times": {"this_property": ["Our DFT code, r²SCAN single point, 11 runs (16 atoms, 64 k-points): 12 to 24 s each on 4 vCPUs (AMD EPYC), summing to 3.9 min.", "Our DFT code, r²SCAN single point, 28 runs (32 atoms, 32 k-points): 12 to 19 s each on 16 vCPUs (AMD EPYC), summing to 7.1 min.", "Our DFT code, r²SCAN DFPT permittivity and Born charges with their ground state (16 atoms, 36 k-points, further k-points of its own for the field's response): 9 s on 16 vCPUs (AMD EPYC).", "phonopy, phonon spectrum and thermal properties from given force constants (16 atoms): 2 s on 4 vCPUs (AMD EPYC).", "phonopy, phonon density of states from given force constants (16 atoms): 2 s on 4 vCPUs (AMD EPYC).", "Together these used 2.2 vCPU-hours."]}}